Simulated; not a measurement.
{"formula": "BaRu(AsO4)2", "space_group": "P-3", "property": "refractive index and optical absorption", "method": {"name": "r²SCAN by independent particles, moved to HSE06's gap, without excitons, local fields, phonons or spin–orbit coupling", "program": "dft", "known_error": "We have no test on magnets, and in our tests on 54 other crystals with direct gaps over 1.2 eV, it missed the refractive index measured below the gap by 3% on average."}, "notes": ["The onsets share the error of HSE06's gap. In our one test on a magnet of a 4d or 5d metal HSE06's gap was about 2 eV wider than the measured one, and in 44 magnetic insulators of 3d metals it missed by 0.7 eV on average.", "Coordinates of k are in the reciprocal axes of the conventional cell.", "The remaining notes are on the crystal's structure and ground state.", "r²SCAN can choose the wrong magnetic order, or give one to a crystal that really has none."], "caution": "Some of these results are doubtful; see the notes after them.", "values": {"refractive_index_at_long_wavelengths": 2.04, "electronic_permittivity": 4.15, "refractive_index_at_589_nm": 2.04, "refractive_index_at_589_nm_by_polarisation": {"across c": 1.98, "along c": 2.01}, "birefringence_at_long_wavelengths": 0.162, "birefringence_at_589_nm": 0.97, "abbe_number": null, "onset_of_direct_absorption_at_1_per_μm_eV": 1.93, "onset_above_band_gap_eV": 0.0, "onset_of_direct_absorption_at_10_per_μm_eV": 1.96, "direct_absorption_at_589_nm_per_μm": 14, "efficiency_of_an_ideal_solar_cell_0.5_μm_thick_by_direct_absorption_percent": 17.6}, "structure": {"cell": {"a": 4.989, "c": 7.867}, "sites": [["Ba", "1a", 0, 0, 0], ["Ru", "1b", 0, 0, 0.5], ["As", "2d", "1/3", "2/3", 0.2837], ["O", "2d", "1/3", "2/3", 0.0723], ["O", "6g", 0.0235, 0.3233, 0.3455]], "relaxed_in": "r²SCAN", "starting_structure": "a calculated one from the Alexandria database"}, "ground_state": {"method": "r²SCAN", "program": "dft", "energy_above_hull_meV_per_atom": 58, "magnetic_order": "ferromagnetic", "kind_of_order_is_decided_in_this_method": false}, "notes_on_the_results": {"notes": ["Every transition is moved up by 1.50 eV, which makes the least direct gap 1.93 eV, as in HSE06. That is also its band gap.", "The transition across r²SCAN's least direct gap, at a point near k = (0.33, 0.12, 0.06), is weak: its Kane energy 2|p|²/m is 0.06 eV, as a mean over polarisations (0.09 across c and 0.00 along c). No transition at that point up to 3.0 eV higher has a mean Kane energy of 1 eV. But absorption is strong just above that gap, so the transition across the least direct gap doesn't describe the edge.", "Some polarisation reaches 1 per μm at 1.93 eV, but from 2.69 to 3.81 eV none does, and only at 3.93 eV do they all. By axis, it is first reached at 1.93 eV across c and 3.85 eV along c. In between, the strongest absorption falls back to 0.00 per μm, at 2.94 eV.", "Up to 9 eV, the mean ε₂, smoothed by 0.1 eV, has peaks of 2.6 at 2.1 eV, 2.6 at 4.7 eV and 4.5 at 7.5 eV.", "Light of 589 nm lies above the direct gap, so the index there is the real part of a complex one, which we haven't tested and which can change fast with the wavelength. The mean index doesn't rise from 656 nm to 486, where it is 2.51 and 1.73, so it has no Abbe number.", "The mean indices, the absorption, its onsets and the efficiency are from n and k averaged over the three principal polarisations, whose permittivities are the eigenvalues of the complex tensor. The electronic permittivity is the mean of those eigenvalues in the static limit, and so needn't be the mean index squared. At 589 nm the three polarisations have indices of 1.58, 2.01 and 2.54, and coefficients 4πk/λ of 33, 0.07 and 7.7 per μm. The calculated state has less symmetry than the space group, so the principal polarisations aren't those that the space group singles out, and this spectrum is that of one domain. A figure across c is from ε averaged over that plane. The onsets that are given for single polarisations are for linear ones, which needn't be these. Where the polarisations differ much, a real film or powder can be far from their mean, depending on its grains' size and orientation. Strong transitions at lower photon energies push at least one polarisation's ε₁ near or below zero there. Local fields and those transitions' lifetimes would move and weaken that resonance, so the values at this wavelength are only rough.", "Sunlight (AM1.5G) offers 16.3 mA/cm² above the band gap of 1.93 eV, of which a film 500 nm thick on a mirror, with no reflection at its front, absorbs 11.8. With only the radiative loss of a perfect absorber with that gap, a film's efficiency would be 17.6%. That is as uncertain as the absorption near the edge.", "The shift exceeds the gap that it corrects, so the strength of the absorption near the edge is uncertain. Where that absorption is strong, the index is uncertain too, even at long wavelengths. In a magnet one shift for all transitions is crude, and those within an ion's own shell, which colour many such crystals, are missing. Its magnetic order, with its orbitals, has less symmetry than the given structure, and so adds to any difference between polarisations. Domains, or warmth, would average that part out.", "The order of its orbitals, or a slight distortion, splits polarisations that the given structure makes alike, so the spread of the onsets is unsure, and the birefringence may owe something to that order.", "HSE06 can hold up moments and open a false gap in a compound of a 4d or 5d metal that is really a metal, as many ruthenates and molybdates are.", "The remaining notes are on the crystal's structure and ground state.", "The magnetic order is undecided, since the lowest states are too close to rank with confidence.", "A distortion to a lower symmetry strains the crystal by up to 0.2% and shifts atoms by up to 0.06 Å, which is averaged out in the structure that is given.", "Without a U, the gap in r²SCAN of a compound with moments on an open d shell can be several times too narrow.", "The ground state leaves out spin–orbit coupling, which is strong on Ru, and can change or remove the moments, and with them the order and any gap."]}, "run_times": {"this_property": ["HSE06 single point with band energies (12 atoms, 60 k-points, bands at 8 k-points, spin-polarised): 58 s on 16 vCPUs (AMD EPYC).", "r²SCAN single point with independent-particle optics (12 atoms, 256 k-points, 100 bands, k·p interpolation between the k-points, spin-polarised): 55 s on 16 vCPUs (AMD EPYC).", "r²SCAN single point with independent-particle optics (12 atoms, 256 k-points, 1 k-point for the optics, 25 empty bands, spin-polarised): 50 s on 16 vCPUs (AMD EPYC).", "Together these used 43 vCPU-minutes."]}}